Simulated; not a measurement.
{"material": "amorphous SiO₂/largely crystalline HfO₂ with an oxide layer of 50% Cs and 50% Sc", "family": "dipole layers between amorphous silica and largely crystalline hafnia", "design": {"dopant": "Cs", "codopant": "Sc", "share": 50}, "added_cations_1e14_per_cm2": {"Cs": 3.63, "Sc": 3.63}, "method": "Learned potentials made this structure. NEP89 quenched the two films, and PET-MAD relaxed them, and then, with every mass set to 25 u, melted the middle of the stack at 5000 K, held it at 3200 K for 4.5 ps, cooled it to 1400 K in 9 ps and then to 100 K, and relaxed it. r²SCAN at 500 eV (PAW, Γ point, dipole correction) then relaxed it for up to 12 steps, towards 0.12 eV/Å. Atoms tagged 0 stayed where the potentials put them, and those tagged 2 moved as one body. The undoped stacks' and crystalline oxides' values were calculated beforehand in the DFT code, with the same PAW files. A threshold shift is the vacuum step of a blank, which is the same stack with a layer of HfO₂, less this stack's.", "check_against_measurements": "This method missed its check: for six elements, differences between mean shifts were 0.32 V off, where 0.25 was allowed and predicting no change gives 0.44. That supports a large change's direction, and not its size. The other quantities are unchecked. No measured shift was compared for Cs. Measured with Sc alone, in other stacks: −0.05 V for a whole film of its oxide, with fixed charge taken out (Adachi et al., ECS Transactions 11(4), 157, 2007).", "limits": "There is no silicon channel, gate metal or fixed charge, and the layer was put at the interface by hand. The potentials have no explicit long-range electrostatics. PET-MAD's energies favour large dipoles more than r²SCAN's do, so it probably exaggerates differences between layers. The slab's free faces can set its gap. The melt's height is fixed by an assumed volume for each oxide, which the added thickness mostly repeats.", "note": "This is one small glass. Its step scatters from glass to glass by 0.6 to 1.2 V, depending on the layer, so only the mean of many is a prediction. A state's shares are as the DFT code divides it among the atoms, and another division would give other shares.", "zero_of_the_shifts": "The blank only adds HfO₂ to HfO₂, which should shift nothing, yet its vacuum step lies 0.26 ± 0.05 V from that of the stack with no layer, for an unknown cause. So the zero of these shifts is unsure by about that much, and those from the blank were mostly more negative than the measured ones.", "threshold_shift_of_all_cells_V": {"mean": -1.004, "standard_error": 0.094, "cells": 127, "mean_from_the_stack_with_no_layer": -0.738}, "r2SCAN": {"vacuum_step_hafnia_less_silica_eV": 0.093, "slab_gap_eV": 3.764, "highest_filled_state_shares": {"O": 0.95, "Si": 0.0, "Hf": 0.05, "Sc": 0.0, "Cs": 0.0}, "lowest_empty_state_shares": {"O": 0.43, "Si": 0.08, "Hf": 0.02, "Sc": 0.35, "Cs": 0.12}, "threshold_shift_V": -1.947, "largest_force_left_eV_per_angstrom": 0.096, "dopants": {"Cs": {"effective_coordination_number": 5.26, "oxygen_bond_angstrom": 3.067, "share_of_its_oxygens_on_Si": 0.52, "share_of_its_oxygens_on_Hf": 0.52}, "Sc": {"effective_coordination_number": 4.61, "oxygen_bond_angstrom": 2.061, "share_of_its_oxygens_on_Si": 0.29, "share_of_its_oxygens_on_Hf": 0.65}}, "Si_O_Si_bridges": 46, "oxygens_on_one_Si": 5, "O_O_bonds": 0}, "structure_from_the_learned_potentials": {"cell_angstrom": [10.5, 10.5, 29.0], "elements": "O O O O O O O O O O Si O O Si O Si O Si Si Si O O Si O Si Si O O O O O O O O O Si Si Si Si O O O O Si Si Si Si O O O O O O Si O Si Si Si O Si Si O O O Si O O O O O O O Hf O O Hf O O O Hf Hf O Hf O Hf Hf Hf Hf O Hf O O Hf O O O Hf Hf Hf O O O O O O O O O O O O Hf Hf O Hf Hf O O O Hf O O Hf O O O O O Hf O O O O O O Hf O O Hf O O O O Hf Sc O Sc O O Cs O Sc Sc Cs O Cs O Cs O O", "tags": "0000001010011001100101110011100000010111111100110101001010111010101111111112112222111122112121221122222111122212112212111111212121221221221122221111111111111111", "positions_angstrom": [[5.554, 1.892, 6.034], [6.562, 4.452, 5.526], [10.26, 9.547, 7.471], [0.335, 1.472, 8.59], [4.855, 10.169, 7.398], [3.696, 0.195, 5.058], [9.559, 4.976, 11.637], [0.95, 10.071, 5.145], [0.895, 9.616, 13.211], [6.982, 8.707, 7.499], [5.445, 3.518, 6.328], [3.739, 7.652, 13.568], [4.318, 0.861, 11.501], [2.313, 3.588, 5.962], [0.058, 5.784, 7.737], [3.55, 7.036, 9.383], [2.616, 5.663, 12.108], [0.138, 5.9, 6.122], [1.889, 1.726, 8.194], [3.829, 6.76, 12.244], [4.656, 7.613, 8.304], [1.975, 7.277, 8.937], [3.519, 7.452, 15.235], [8.11, 3.894, 9.512], [2.177, 0.62, 5.518], [10.296, 10.442, 8.8], [7.257, 4.195, 12.07], [4.96, 3.465, 11.179], [9.026, 2.269, 11.343], [8.821, 9.131, 5.441], [3.919, 3.954, 5.87], [5.776, 3.847, 7.918], [0.394, 7.495, 5.773], [2.238, 0.575, 7.126], [6.264, 9.827, 5.258], [5.586, 0.5, 10.493], [7.304, 8.705, 5.886], [3.946, 2.216, 10.516], [0.652, 6.311, 9.104], [1.078, 5.045, 10.018], [8.797, 0.275, 9.432], [6.264, 5.521, 9.973], [3.81, 7.669, 10.885], [2.491, 4.734, 10.734], [7.601, 5.665, 5.968], [6.919, 4.729, 8.722], [8.516, 0.732, 10.967], [9.224, 8.466, 15.873], [7.612, 5.646, 7.591], [3.588, 5.413, 9.682], [9.173, 5.46, 5.522], [9.218, 10.159, 11.964], [2.057, 3.175, 7.509], [10.387, 9.056, 5.929], [0.522, 9.717, 10.189], [5.102, 0.3, 5.914], [5.831, 4.754, 11.35], [5.566, 8.991, 8.264], [2.633, 3.2, 11.122], [0.169, 9.38, 11.799], [8.551, 3.788, 11.062], [7.103, 7.134, 5.431], [5.223, 5.895, 12.331], [1.957, 2.213, 5.095], [9.452, 6.66, 11.366], [1.336, 4.87, 5.612], [5.715, 9.532, 9.788], [8.082, 6.966, 12.136], [5.313, 1.73, 9.51], [9.804, 6.927, 9.814], [2.868, 1.564, 9.42], [6.958, 0.645, 11.375], [4.679, 8.586, 18.015], [1.328, 9.943, 20.129], [8.374, 7.254, 20.268], [1.339, 7.39, 22.41], [4.858, 6.904, 20.33], [6.662, 1.82, 18.248], [8.339, 6.024, 23.886], [10.089, 4.725, 23.515], [4.841, 2.141, 22.413], [4.841, 6.021, 23.882], [6.73, 6.156, 19.672], [10.328, 9.843, 18.031], [3.074, 0.57, 19.756], [8.328, 3.272, 18.595], [6.587, 9.974, 23.512], [6.592, 4.728, 23.513], [8.3, 1.882, 20.279], [6.65, 0.424, 19.713], [6.588, 8.501, 22.12], [8.39, 4.719, 19.96], [1.338, 2.139, 22.414], [1.297, 7.256, 20.295], [1.338, 8.83, 23.935], [8.337, 0.772, 23.889], [5.946, 5.314, 16.598], [10.079, 0.614, 19.744], [10.087, 9.975, 23.513], [3.09, 3.251, 22.128], [10.089, 3.251, 22.127], [8.336, 8.831, 23.932], [4.842, 3.581, 23.939], [7.849, 6.636, 17.799], [5.054, 3.503, 16.445], [9.844, 5.988, 14.621], [10.035, 2.106, 18.359], [4.836, 0.772, 23.885], [10.089, 8.501, 22.123], [3.089, 8.502, 22.123], [2.933, 7.297, 18.314], [8.338, 7.389, 22.407], [10.072, 5.903, 19.772], [6.99, 6.0, 15.026], [4.838, 7.39, 22.408], [3.09, 4.725, 23.515], [1.365, 1.937, 20.283], [1.34, 6.02, 23.883], [10.183, 4.615, 18.037], [4.765, 2.969, 18.365], [2.976, 1.914, 18.186], [8.399, 9.909, 19.625], [1.339, 8.569, 18.672], [1.258, 4.779, 20.092], [8.34, 3.582, 23.939], [10.287, 7.238, 18.163], [10.086, 5.972, 21.927], [5.468, 6.742, 17.957], [8.339, 2.138, 22.414], [6.204, 4.41, 18.745], [1.338, 3.579, 23.942], [3.081, 0.723, 21.928], [4.856, 9.874, 19.697], [3.089, 5.974, 21.928], [10.085, 0.723, 21.929], [3.003, 5.986, 19.822], [4.838, 8.829, 23.936], [6.586, 0.723, 21.928], [8.612, 8.622, 17.855], [7.926, 4.12, 16.718], [1.336, 0.771, 23.887], [6.591, 5.973, 21.925], [6.592, 3.252, 22.125], [3.087, 9.976, 23.513], [1.362, 3.284, 18.812], [4.187, 6.038, 15.619], [0.136, 7.951, 14.53], [2.904, 9.782, 18.097], [4.798, 1.904, 20.216], [7.272, 1.537, 15.471], [3.353, 4.388, 18.712], [8.151, 5.6, 13.614], [9.194, 5.75, 16.652], [2.322, 0.402, 15.511], [6.644, 9.372, 17.842], [2.225, 4.226, 14.739], [0.012, 7.694, 12.092], [6.474, 8.899, 13.573], [1.886, 7.577, 15.391], [4.31, 8.672, 15.971]]}, "structure_after_r2SCAN": {"cell_angstrom": [10.5, 10.5, 29.0], "elements": "O O O O O O O O O O Si O O Si O Si O Si Si Si O O Si O Si Si O O O O O O O O O Si Si Si Si O O O O Si Si Si Si O O O O O O Si O Si Si Si O Si Si O O O Si O O O O O O O Hf O O Hf O O O Hf Hf O Hf O Hf Hf Hf Hf O Hf O O Hf O O O Hf Hf Hf O O O O O O O O O O O O Hf Hf O Hf Hf O O O Hf O O Hf O O O O O Hf O O O O O O Hf O O Hf O O O O Hf Sc O Sc O O Cs O Sc Sc Cs O Cs O Cs O O", "tags": "0000001010011001100101110011100000010111111100110101001010111010101111111112112222111122112121221122222111122212112212111111212121221221221122221111111111111111", "positions_angstrom": [[5.554, 1.892, 6.034], [6.562, 4.452, 5.526], [10.26, 9.547, 7.471], [0.335, 1.472, 8.59], [4.855, 10.169, 7.398], [3.696, 0.195, 5.058], [9.579, 5.01, 11.557], [0.95, 10.071, 5.145], [1.007, 9.757, 13.03], [6.982, 8.707, 7.499], [5.445, 3.518, 6.328], [3.74, 7.891, 13.366], [4.338, 0.9, 11.504], [2.313, 3.588, 5.962], [0.058, 5.784, 7.737], [3.538, 7.034, 9.34], [2.625, 5.739, 12.076], [0.138, 5.9, 6.122], [1.889, 1.726, 8.194], [3.846, 6.845, 12.175], [4.656, 7.613, 8.304], [1.98, 7.282, 8.864], [3.552, 7.683, 15.031], [8.102, 3.874, 9.479], [2.177, 0.62, 5.518], [10.296, 10.442, 8.8], [7.27, 4.209, 12.034], [4.994, 3.477, 11.151], [9.049, 2.305, 11.318], [8.821, 9.131, 5.441], [3.919, 3.954, 5.87], [5.776, 3.847, 7.918], [0.394, 7.495, 5.773], [2.238, 0.575, 7.126], [6.264, 9.827, 5.258], [5.587, 0.524, 10.474], [7.304, 8.705, 5.886], [3.952, 2.247, 10.51], [0.667, 6.327, 9.087], [1.096, 5.068, 10.006], [8.793, 0.296, 9.398], [6.273, 5.538, 9.953], [3.802, 7.709, 10.795], [2.506, 4.777, 10.733], [7.601, 5.665, 5.968], [6.919, 4.729, 8.722], [8.528, 0.778, 10.926], [9.268, 8.469, 15.599], [7.612, 5.646, 7.591], [3.592, 5.415, 9.649], [9.173, 5.46, 5.522], [9.253, 10.207, 11.896], [2.057, 3.175, 7.509], [10.387, 9.056, 5.929], [0.561, 9.728, 10.105], [5.102, 0.3, 5.914], [5.838, 4.787, 11.335], [5.566, 8.991, 8.264], [2.664, 3.242, 11.128], [0.207, 9.445, 11.697], [8.569, 3.823, 11.023], [7.103, 7.134, 5.431], [5.206, 5.934, 12.274], [1.957, 2.213, 5.095], [9.467, 6.709, 11.313], [1.336, 4.87, 5.612], [5.733, 9.557, 9.776], [8.072, 6.98, 12.007], [5.285, 1.735, 9.476], [9.834, 6.979, 9.766], [2.848, 1.588, 9.437], [6.97, 0.715, 11.329], [4.726, 8.842, 17.766], [1.376, 10.328, 19.59], [8.415, 7.703, 19.645], [1.397, 7.847, 21.863], [4.898, 7.448, 19.755], [6.732, 2.121, 17.675], [8.396, 6.481, 23.339], [10.147, 5.182, 22.968], [4.899, 2.598, 21.866], [4.899, 6.478, 23.335], [6.78, 6.461, 19.153], [10.28, 10.121, 17.599], [3.115, 0.941, 19.236], [8.398, 3.644, 18.031], [6.645, 10.43, 22.965], [6.649, 5.185, 22.966], [8.358, 2.324, 19.716], [6.684, 0.817, 19.225], [6.645, 8.958, 21.573], [8.454, 5.092, 19.448], [1.396, 2.596, 21.867], [1.372, 7.639, 19.77], [1.395, 9.287, 23.388], [8.394, 1.228, 23.342], [6.015, 5.62, 16.149], [10.131, 1.0, 19.222], [10.144, 10.432, 22.966], [3.148, 3.707, 21.582], [10.147, 3.708, 21.58], [8.394, 9.287, 23.385], [4.9, 4.038, 23.392], [7.824, 6.901, 17.358], [5.155, 3.774, 15.902], [9.961, 6.164, 14.29], [10.101, 2.434, 17.792], [4.893, 1.228, 23.338], [10.147, 8.957, 21.576], [3.146, 8.959, 21.576], [2.949, 7.602, 17.791], [8.396, 7.846, 21.861], [10.172, 6.205, 19.294], [6.966, 6.463, 14.626], [4.896, 7.846, 21.861], [3.148, 5.182, 22.968], [1.412, 2.33, 19.742], [1.397, 6.477, 23.336], [10.229, 4.923, 17.569], [4.837, 3.272, 17.816], [3.029, 2.255, 17.627], [8.444, 10.313, 19.284], [1.386, 8.93, 18.139], [1.363, 5.129, 19.566], [8.397, 4.039, 23.392], [10.354, 7.507, 17.727], [10.144, 6.429, 21.38], [5.476, 6.976, 17.52], [8.397, 2.595, 21.868], [6.326, 4.687, 18.204], [1.396, 4.036, 23.396], [3.139, 1.18, 21.381], [4.881, 10.288, 19.301], [3.147, 6.431, 21.382], [10.142, 1.18, 21.383], [3.068, 6.334, 19.296], [4.896, 9.286, 23.389], [6.644, 1.18, 21.382], [8.601, 8.871, 17.712], [8.036, 4.489, 16.068], [1.394, 1.227, 23.34], [6.648, 6.43, 21.378], [6.649, 3.709, 21.579], [3.145, 10.433, 22.966], [1.431, 3.624, 18.264], [4.178, 6.231, 15.291], [0.21, 8.142, 14.302], [2.993, 10.102, 17.626], [4.872, 2.312, 19.675], [7.19, 1.964, 14.827], [3.476, 4.724, 18.22], [8.199, 5.621, 13.534], [9.319, 6.246, 16.259], [2.901, 0.664, 14.731], [6.686, 9.63, 17.561], [2.115, 4.442, 14.8], [0.019, 7.786, 12.01], [6.669, 9.027, 13.613], [1.934, 7.852, 15.234], [4.432, 8.873, 15.692]]}, "run_times": ["melt and quench of 2 cells with the learned potential PET-MAD, 64 runs (160 atoms): 2,066 to 4,854 s each on 4 vCPUs (AMD EPYC, Intel Xeon).", "r²SCAN relaxation, 127 runs (160 atoms): 124 to 1,353 s each on 16 vCPUs (AMD EPYC, Intel Xeon).", "HSE06 single point, 4 runs (160 atoms): 469 to 1,361 s each on 16 vCPUs (AMD EPYC, Intel Xeon)."]}